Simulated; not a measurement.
{"film": "amorphous In–Ga–Zn oxide (In:Ga:Zn = 2:1:2)", "defect": "none", "method": "Plane-wave PAW DFT in VASP 6.6.1, with the potentials In_d, Ga_d_GW, Zn, O and H, at 450 eV, in a periodic amorphous cell of about 72 metal atoms, made self-consistent at the one k-point (¼, ¼, ¼). Each run begins with a rough one in PBEsol, which in a charged cell gives a BRMIX warning, as it starts from neutral atoms. Every run is a single point at a structure that r²SCAN relaxed in our DFT code, in a cell that a learned potential had quenched. The O K edge is the absorption of X-rays by one O's 1s electron, in the dipole approximation, as the mean of three polarisations. The cell is made self-consistent, without spin, with a whole 1s electron or half of one taken from that O and from the cell, in the meta-GGA r²SCAN or LAK. With that density held, the empty levels are found at four special k-points. A line's energy is its level, plus the cost in total energy of the whole hole in the same functional, plus one constant for each method, which puts crystalline ZnO's highest peak at 537.6 eV, the median of seven published spectra, which span 1.1 eV. Lines are Gaussians, 1 eV wide at half height, and there are no vibrations or excitations of a second electron. Everything is for 528 to 548 eV. The edge is where the cross-section first reaches 0.25 Mb, the mean energy is weighted by it, and a peak is a maximum that stands out by 3% of the highest. An initial-state shift is the depth of r²SCAN's 1s level with no hole, less the mean in the perfect cell. The O were drawn at random. In, Ga and Zn count as bonded to O within 2.65, 2.35 and 2.5 Å, and to H within 2.45, 2.2 and 2.25, and H to O within 1.3.", "film's_making": "The film is modelled by 7 cubic, periodic and stoichiometric cells of 161 atoms, with no surface and no hydrogen of their own. A learned potential cooled each from a melt, at 10 K/ps from 1,900 to 700 K, at no pressure. 1 more of this film's cells was dropped for beginning to crystallise. r²SCAN relaxed the cells to zero pressure, though a cube keeps a shear stress of about 1 GPa, and aged them: it put a vacancy (neutral, and +2) or a proton at each O, or a hydride beside each metal atom, relaxed, undid that and relaxed again, and kept any form that was over 0.04 eV lower with no O–O or metal–metal bond. A wider search can still find lower ones. A sputtered or ALD film isn't made so, and its structure may differ.", "known_errors": "At three sites in r²SCAN with a whole hole, a 3×3×3 mesh in place of the four k-points changed the cross-section by 1% on average, and moved the edge and peaks by at most 0.1 eV, though a faint peak can come or go. No larger cell was tried, and no second code has repeated a spectrum.", "lab_check": "Six measured peaks of crystalline β-Ga₂O₃, In₂O₃ and Mg(OH)₂ were compared with our nearest ones. On the scale that we had fixed beforehand, from the highest peaks of ZnO and MgO, r²SCAN's with a whole hole were 1.0 eV off on average, or 30% of the peaks' spacing, which misses our bar of 15%. That matched different peaks of MgO, so after seeing the spectra we set the scale here on ZnO alone. On it the miss is 0.5 eV (15%) with a whole hole in either functional, which is no fresh test. Half a hole does as well on the oxides, but gives no separate first peak in the hydroxide. The heights weren't checked, and we found no measured spectrum of a film like these or of a defect.", "series": "O K edges: perfect cells of amorphous In–Ga–Zn oxide (In:Ga:Zn = 2:1:2)", "cell": {"name": "cell 2", "atoms": "In28 Ga14 Zn28 O91", "side_Å": 12.71, "film's_density_g/cm³": 6.03}, "atoms": [{"O": "atom 81", "neighbours_(and_how_many_O_each_metal_has)": "Ga at 1.82 Å (5 O), Zn at 1.87 Å (4 O), Zn at 1.95 Å (5 O)", "initial-state_shift_in_r²SCAN_eV": -0.4, "cross-section_in_Mb_at_every_0.5_eV_from_528_eV": {"r²SCAN, whole hole": "0.00 0.00 0.00 0.00 0.00 0.02 0.04 0.10 0.21 0.35 0.47 0.60 0.85 1.03 0.92 0.80 0.83 0.96 1.06 0.94 0.73 0.66 0.61 0.52 0.48 0.49 0.52 0.50 0.40 0.32 0.31 0.34 0.40 0.45 0.45 0.38 0.34 0.34 0.36 0.36 0.36"}, "peaks_in_eV_(and_Mb)": {"r²SCAN, whole hole": "534.5 (1.03), 537.0 (1.06), 541.2 (0.52), 544.7 (0.46)", "r²SCAN, half a hole": "534.6 (0.88), 537.0 (1.28), 540.9 (0.72), 544.4 (0.53)", "LAK, whole hole": "534.5 (1.02), 537.0 (1.03), 541.2 (0.49), 544.6 (0.44)"}, "edge_eV": {"r²SCAN, whole hole": 532.15, "r²SCAN, half a hole": 531.99, "LAK, whole hole": 532.04}, "mean_energy_eV": {"r²SCAN, whole hole": 538.74, "r²SCAN, half a hole": 539.05, "LAK, whole hole": 538.67}}, {"O": "atom 146", "neighbours_(and_how_many_O_each_metal_has)": "Zn at 1.95 Å (4 O), In at 2.09 Å (6 O), In at 2.16 Å (6 O), In at 2.26 Å (6 O)", "initial-state_shift_in_r²SCAN_eV": -0.06, "cross-section_in_Mb_at_every_0.5_eV_from_528_eV": {"r²SCAN, whole hole": "0.00 0.00 0.00 0.00 0.00 0.01 0.04 0.10 0.24 0.51 0.85 1.03 1.00 0.92 0.78 0.71 0.71 0.70 0.64 0.57 0.54 0.55 0.68 0.85 0.89 0.74 0.58 0.49 0.43 0.40 0.39 0.34 0.32 0.29 0.28 0.28 0.29 0.29 0.31 0.33 0.34"}, "peaks_in_eV_(and_Mb)": {"r²SCAN, whole hole": "533.6 (1.04), 539.8 (0.90)", "r²SCAN, half a hole": "534.2 (1.05), 539.8 (1.10)", "LAK, whole hole": "533.5 (1.02), 539.9 (0.85)"}, "edge_eV": {"r²SCAN, whole hole": 532.02, "r²SCAN, half a hole": 531.9, "LAK, whole hole": 531.95}, "mean_energy_eV": {"r²SCAN, whole hole": 538.45, "r²SCAN, half a hole": 538.67, "LAK, whole hole": 538.44}}, {"O": "atom 82", "neighbours_(and_how_many_O_each_metal_has)": "Zn at 1.95 Å (4 O), In at 2.08 Å (5 O), Ga at 2.15 Å (5 O), Zn at 2.18 Å (5 O)", "initial-state_shift_in_r²SCAN_eV": -0.6, "cross-section_in_Mb_at_every_0.5_eV_from_528_eV": {"r²SCAN, whole hole": "0.00 0.00 0.00 0.01 0.03 0.09 0.19 0.30 0.43 0.56 0.70 0.74 0.73 0.76 0.78 0.68 0.61 0.68 0.81 0.79 0.71 0.64 0.62 0.66 0.73 0.75 0.70 0.59 0.47 0.39 0.34 0.32 0.35 0.38 0.39 0.38 0.37 0.38 0.36 0.32 0.29"}, "peaks_in_eV_(and_Mb)": {"r²SCAN, whole hole": "534.8 (0.78), 537.1 (0.82), 540.4 (0.76), 545.2 (0.39)", "r²SCAN, half a hole": "534.1 (0.83), 537.0 (0.92), 540.4 (0.96), 544.4 (0.46)", "LAK, whole hole": "534.8 (0.78), 537.1 (0.79), 540.4 (0.73), 545.3 (0.38)"}, "edge_eV": {"r²SCAN, whole hole": 531.27, "r²SCAN, half a hole": 531.11, "LAK, whole hole": 531.24}, "mean_energy_eV": {"r²SCAN, whole hole": 538.58, "r²SCAN, half a hole": 538.77, "LAK, whole hole": 538.56}}, {"O": "atom 143", "neighbours_(and_how_many_O_each_metal_has)": "Zn at 1.91 Å (4 O), In at 2.14 Å (5 O), In at 2.21 Å (6 O), Zn at 2.24 Å (5 O)", "initial-state_shift_in_r²SCAN_eV": -0.4, "cross-section_in_Mb_at_every_0.5_eV_from_528_eV": {"r²SCAN, whole hole": "0.00 0.00 0.00 0.00 0.01 0.03 0.10 0.22 0.40 0.60 0.74 0.89 1.05 0.98 0.72 0.62 0.71 0.75 0.73 0.73 0.67 0.62 0.62 0.65 0.64 0.58 0.53 0.46 0.39 0.37 0.36 0.32 0.29 0.29 0.31 0.34 0.36 0.35 0.33 0.36 0.40"}, "peaks_in_eV_(and_Mb)": {"r²SCAN, whole hole": "534.1 (1.07), 536.4 (0.75), 539.6 (0.65)", "r²SCAN, half a hole": "534.1 (1.09), 536.9 (0.93)", "LAK, whole hole": "534.0 (1.01), 536.5 (0.70), 539.6 (0.63)"}, "edge_eV": {"r²SCAN, whole hole": 531.59, "r²SCAN, half a hole": 531.43, "LAK, whole hole": 531.46}, "mean_energy_eV": {"r²SCAN, whole hole": 538.36, "r²SCAN, half a hole": 538.55, "LAK, whole hole": 538.31}}, {"O": "atom 136", "neighbours_(and_how_many_O_each_metal_has)": "In at 2.08 Å (5 O), In at 2.11 Å (5 O), In at 2.11 Å (6 O)", "initial-state_shift_in_r²SCAN_eV": -0.56, "cross-section_in_Mb_at_every_0.5_eV_from_528_eV": {"r²SCAN, whole hole": "0.00 0.00 0.00 0.00 0.02 0.06 0.17 0.37 0.59 0.81 1.02 0.98 0.73 0.59 0.50 0.48 0.52 0.57 0.64 0.66 0.64 0.63 0.65 0.71 0.73 0.67 0.57 0.49 0.42 0.39 0.37 0.35 0.33 0.31 0.32 0.32 0.30 0.29 0.29 0.30 0.32"}, "peaks_in_eV_(and_Mb)": {"r²SCAN, whole hole": "533.2 (1.04), 539.8 (0.73)", "r²SCAN, half a hole": "533.1 (1.11), 537.1 (0.74), 539.9 (0.93)", "LAK, whole hole": "533.2 (1.00), 537.3 (0.65), 539.8 (0.71)"}, "edge_eV": {"r²SCAN, whole hole": 531.23, "r²SCAN, half a hole": 531.13, "LAK, whole hole": 531.18}, "mean_energy_eV": {"r²SCAN, whole hole": 538.24, "r²SCAN, half a hole": 538.38, "LAK, whole hole": 538.23}}, {"O": "atom 79", "neighbours_(and_how_many_O_each_metal_has)": "Ga at 1.82 Å (4 O), Zn at 1.88 Å (4 O), In at 2.13 Å (6 O)", "initial-state_shift_in_r²SCAN_eV": 0.09, "cross-section_in_Mb_at_every_0.5_eV_from_528_eV": {"r²SCAN, whole hole": "0.00 0.00 0.00 0.00 0.00 0.00 0.02 0.06 0.14 0.29 0.52 0.75 1.00 1.12 0.94 0.85 0.91 1.01 1.01 0.83 0.67 0.60 0.57 0.54 0.50 0.46 0.42 0.40 0.36 0.33 0.32 0.31 0.30 0.32 0.36 0.37 0.39 0.40 0.43 0.46 0.47"}, "peaks_in_eV_(and_Mb)": {"r²SCAN, whole hole": "534.4 (1.12), 536.7 (1.04)", "r²SCAN, half a hole": "534.4 (0.97), 536.8 (1.27)", "LAK, whole hole": "534.3 (1.10), 536.7 (0.99)"}, "edge_eV": {"r²SCAN, whole hole": 532.39, "r²SCAN, half a hole": 532.35, "LAK, whole hole": 532.3}, "mean_energy_eV": {"r²SCAN, whole hole": 538.7, "r²SCAN, half a hole": 538.99, "LAK, whole hole": 538.63}}, {"O": "atom 160", "neighbours_(and_how_many_O_each_metal_has)": "Zn at 1.98 Å (4 O), Zn at 2.03 Å (4 O), In at 2.18 Å (6 O), In at 2.23 Å (6 O)", "initial-state_shift_in_r²SCAN_eV": 0.06, "cross-section_in_Mb_at_every_0.5_eV_from_528_eV": {"r²SCAN, whole hole": "0.00 0.00 0.00 0.00 0.00 0.02 0.06 0.15 0.31 0.52 0.76 0.96 1.01 0.91 0.77 0.68 0.70 0.84 0.96 0.92 0.79 0.70 0.62 0.53 0.51 0.49 0.44 0.42 0.40 0.37 0.37 0.39 0.38 0.37 0.33 0.29 0.29 0.34 0.35 0.34 0.34"}, "peaks_in_eV_(and_Mb)": {"r²SCAN, whole hole": "533.9 (1.02), 537.1 (0.97)", "r²SCAN, half a hole": "534.0 (1.04), 537.2 (1.13)", "LAK, whole hole": "533.9 (0.99), 537.1 (0.92)"}, "edge_eV": {"r²SCAN, whole hole": 531.83, "r²SCAN, half a hole": 531.65, "LAK, whole hole": 531.78}, "mean_energy_eV": {"r²SCAN, whole hole": 538.37, "r²SCAN, half a hole": 538.59, "LAK, whole hole": 538.34}}, {"O": "atom 139", "neighbours_(and_how_many_O_each_metal_has)": "In at 2.11 Å (5 O), In at 2.18 Å (6 O), In at 2.18 Å (6 O), In at 2.46 Å (6 O)", "initial-state_shift_in_r²SCAN_eV": 0.02, "cross-section_in_Mb_at_every_0.5_eV_from_528_eV": {"r²SCAN, whole hole": "0.00 0.00 0.00 0.00 0.01 0.04 0.10 0.22 0.48 0.80 1.11 1.27 1.07 0.77 0.60 0.52 0.48 0.52 0.68 0.80 0.73 0.60 0.58 0.61 0.56 0.46 0.40 0.38 0.35 0.33 0.33 0.33 0.32 0.33 0.32 0.30 0.28 0.29 0.33 0.35 0.36"}, "peaks_in_eV_(and_Mb)": {"r²SCAN, whole hole": "533.5 (1.27), 537.5 (0.81)", "r²SCAN, half a hole": "533.5 (1.38), 537.3 (0.94), 539.2 (0.82)", "LAK, whole hole": "533.5 (1.25), 537.5 (0.78), 539.6 (0.57)"}, "edge_eV": {"r²SCAN, whole hole": 531.57, "r²SCAN, half a hole": 531.37, "LAK, whole hole": 531.53}, "mean_energy_eV": {"r²SCAN, whole hole": 538.02, "r²SCAN, half a hole": 538.11, "LAK, whole hole": 537.99}}], "mean_spectrum_of_those_atoms": {"cross-section_in_Mb_at_every_0.5_eV_from_528_eV": {"r²SCAN, whole hole": "0.00 0.00 0.00 0.00 0.01 0.03 0.09 0.19 0.35 0.55 0.77 0.90 0.93 0.88 0.75 0.67 0.68 0.75 0.82 0.78 0.69 0.63 0.62 0.63 0.63 0.58 0.52 0.47 0.40 0.36 0.35 0.34 0.34 0.34 0.34 0.33 0.33 0.33 0.34 0.35 0.36", "r²SCAN, half a hole": "0.00 0.00 0.00 0.01 0.03 0.07 0.13 0.24 0.37 0.54 0.73 0.88 0.96 0.92 0.79 0.73 0.77 0.90 0.98 0.93 0.84 0.79 0.77 0.80 0.80 0.76 0.69 0.60 0.52 0.48 0.44 0.42 0.41 0.41 0.39 0.38 0.38 0.39 0.39 0.40 0.40", "LAK, whole hole": "0.00 0.00 0.00 0.00 0.01 0.04 0.10 0.21 0.37 0.57 0.78 0.90 0.92 0.87 0.73 0.65 0.66 0.73 0.78 0.74 0.64 0.59 0.59 0.60 0.60 0.56 0.50 0.45 0.40 0.36 0.34 0.33 0.34 0.34 0.34 0.33 0.32 0.33 0.34 0.35 0.36"}, "peaks_in_eV_(and_Mb)": {"r²SCAN, whole hole": "533.9 (0.93), 537.1 (0.82)", "r²SCAN, half a hole": "534.1 (0.96), 537.0 (0.98), 539.7 (0.81)", "LAK, whole hole": "533.9 (0.92), 537.0 (0.79)"}, "edge_eV": {"r²SCAN, whole hole": 531.7, "r²SCAN, half a hole": 531.56, "LAK, whole hole": 531.65}, "mean_energy_eV": {"r²SCAN, whole hole": 538.43, "r²SCAN, half a hole": 538.64, "LAK, whole hole": 538.4}}, "run_times": ["r²SCAN ground state, with core levels and field gradients, in VASP (161 atoms): 639 s on 16 vCPUs (AMD EPYC).", "r²SCAN single point with a core hole, and its absorption at that density, in VASP, 8 runs (161 atoms): 1,487 to 2,586 s each on 16 vCPUs (AMD EPYC, Intel Xeon).", "r²SCAN single point with half a core hole, and its absorption at that density, in VASP, 8 runs (161 atoms): 1,643 to 3,490 s each on 16 vCPUs (AMD EPYC, Intel Xeon).", "LAK single point with a core hole, and its absorption at that density, in VASP, 8 runs (161 atoms): 1,288 to 2,777 s each on 16 vCPUs (AMD EPYC, Intel Xeon).", "LAK ground state, with core levels and field gradients, in VASP (161 atoms): 600 s on 16 vCPUs (Intel Xeon)."]}